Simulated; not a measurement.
{"material": "amorphous SiO₂/largely crystalline HfO₂ with an oxide layer of 75% Sn and 25% Tm", "family": "dipole layers between amorphous silica and largely crystalline hafnia", "design": {"dopant": "Sn", "codopant": "Tm", "share": 25}, "added_cations_1e14_per_cm2": {"Sn": 5.44, "Tm": 1.81}, "method": "Learned potentials made this structure. NEP89 quenched the two films, and PET-MAD relaxed them, and then, with every mass set to 25 u, melted the middle of the stack at 5000 K, held it at 3200 K for 4.5 ps, cooled it to 1400 K in 9 ps and then to 100 K, and relaxed it. r²SCAN in our DFT code at 500 eV (PAW, Γ point, dipole correction) then relaxed it for up to 12 steps, towards 0.12 eV/Å. Atoms tagged 0 stayed where the potentials put them, and those tagged 2 moved as one body. The undoped stacks' and crystalline oxides' values were calculated beforehand in our DFT code, with the same PAW files. A threshold shift is the vacuum step of a blank, which is the same stack with a layer of HfO₂, less this stack's. The learned potential is poor for open 4f shells, so it melted Lu in place of Tm, and only the DFT relaxation tells the two apart. There Tm is trivalent, with its 4f electrons held in the core, so their levels are left out of the gap.", "check_against_measurements": "This method missed its check: for six elements, differences between mean shifts were 0.32 V off, where 0.25 was allowed and predicting no change gives 0.44. That supports a large change's direction, and not its size. The other quantities are unchecked. No measured shift was compared for Sn. No measured shift was compared for Tm.", "limits": "There is no silicon channel, gate metal or fixed charge, and the layer was put at the interface by hand. The potentials have no explicit long-range electrostatics. PET-MAD's energies favour large dipoles more than r²SCAN's do, so it probably exaggerates differences between layers. The slab's free faces can set its gap. The melt's height is fixed by an assumed volume for each oxide, which the added thickness mostly repeats.", "note": "This is one small glass. Its step scatters from glass to glass by 0.6 to 1.2 V, depending on the layer, so only the mean of many is a prediction. A state's shares are as our DFT code divides it among the atoms, and another division would give other shares.", "caution": "Some of these results are doubtful; see the notes after them.", "zero_of_the_shifts": "The blank only adds HfO₂ to HfO₂, which should shift nothing, yet its vacuum step lies 0.26 ± 0.05 V from that of the stack with no layer, for an unknown cause. So the zero of these shifts is unsure by about that much, and those from the blank were mostly more negative than the measured ones. This layer's mean shift is negative from the blank and positive from the stack with no layer, so the calculation doesn't show which way it moves a threshold.", "threshold_shift_of_all_cells_V": {"mean": -0.07, "standard_error": 0.075, "cells": 117, "mean_from_the_stack_with_no_layer": 0.19}, "r2SCAN": {"vacuum_step_hafnia_less_silica_eV": -0.382, "slab_gap_eV": 1.32, "highest_filled_state_shares": {"O": 0.95, "Si": 0.0, "Hf": 0.05, "Sn": 0.0, "Tm": 0.0}, "lowest_empty_state_shares": {"O": 0.53, "Si": 0.02, "Hf": 0.0, "Sn": 0.44, "Tm": 0.0}, "threshold_shift_V": -1.189, "largest_force_left_eV_per_angstrom": 0.526, "dopants": {"Sn": {"effective_coordination_number": 4.62, "oxygen_bond_angstrom": 2.019, "share_of_its_oxygens_on_Si": 0.3, "share_of_its_oxygens_on_Hf": 0.52}, "Tm": {"effective_coordination_number": 5.35, "oxygen_bond_angstrom": 2.238, "share_of_its_oxygens_on_Si": 0.33, "share_of_its_oxygens_on_Hf": 0.75}}, "Si_O_Si_bridges": 42, "oxygens_on_one_Si": 12, "O_O_bonds": 0}, "structure_from_the_learned_potentials": {"cell_angstrom": [10.5, 10.5, 29.0], "elements": "O Si Si O O Si Si O O Si O O O O O O Si Si O O O O O Si O O O O O Si O O Si Si Si O O O O O Si O Si O O Si O Si O O O O O O Si Si Si O Si O Si O O O O O Si Si Si O O O O O O O Hf O O Hf Hf O Hf O Hf O O Hf O O O Hf O O Hf O Hf O O Hf O O O O Hf O O O Hf Hf O O O Hf O Hf O Hf O O O Hf O Hf O Hf O O O Hf O O Hf O O Hf O Hf O O O Hf O O O Sn O O Sn O O Sn O O Tm O Sn Sn Sn O O O Tm O O O O", "tags": "01110110100100100000110011110000010110001101001101000110001101001101100012212112121121211212222111121122221221122221211121122112121112212211212211111111111111111111111", "positions_angstrom": [[3.617, 1.126, 7.2], [10.142, 2.986, 10.911], [7.182, 2.005, 10.81], [7.647, 0.81, 9.805], [2.63, 7.328, 5.374], [7.002, 6.268, 11.646], [2.304, 1.365, 11.153], [6.095, 4.151, 5.611], [1.449, 2.618, 20.244], [1.507, 3.139, 5.996], [9.418, 0.23, 5.828], [1.822, 8.107, 9.793], [2.141, 4.634, 5.757], [0.182, 6.115, 5.82], [6.135, 2.927, 9.981], [10.441, 2.784, 5.664], [6.279, 2.517, 5.801], [1.749, 6.162, 6.15], [7.219, 9.412, 6.679], [8.988, 1.961, 7.75], [1.868, 10.309, 11.083], [10.163, 4.306, 9.873], [2.459, 2.173, 5.1], [8.832, 9.543, 6.78], [5.689, 6.854, 10.885], [4.136, 8.931, 10.456], [6.413, 1.527, 12.162], [10.495, 6.586, 13.306], [9.32, 8.074, 6.384], [2.61, 7.685, 8.469], [4.846, 8.746, 6.14], [6.202, 2.205, 7.4], [6.778, 5.261, 6.601], [4.726, 4.4, 17.05], [9.443, 6.507, 6.756], [10.146, 1.562, 9.933], [6.433, 5.513, 12.944], [1.699, 2.822, 7.591], [9.465, 6.393, 8.387], [7.808, 2.2, 5.349], [9.602, 7.537, 12.293], [5.0, 8.965, 13.692], [3.26, 8.761, 5.917], [10.102, 6.851, 10.862], [5.09, 1.649, 5.084], [9.194, 1.832, 6.126], [3.03, 1.667, 9.728], [2.584, 8.881, 11.008], [9.324, 9.931, 8.279], [7.886, 5.535, 10.478], [3.969, 6.852, 8.783], [2.619, 8.9, 7.395], [6.53, 4.688, 8.101], [8.499, 2.793, 11.319], [2.438, 1.203, 14.039], [3.077, 2.262, 8.227], [6.088, 8.315, 7.047], [6.265, 6.781, 6.556], [9.389, 5.736, 9.874], [1.208, 2.517, 11.363], [3.602, 1.123, 5.57], [3.142, 1.401, 12.57], [8.343, 5.433, 6.256], [1.749, 6.509, 7.757], [4.612, 7.562, 18.952], [5.616, 4.844, 18.319], [5.746, 3.326, 8.478], [9.056, 0.896, 8.981], [4.983, 7.729, 9.762], [5.972, 8.356, 8.679], [3.092, 10.142, 5.067], [4.138, 3.494, 8.328], [0.344, 4.556, 15.325], [0.31, 7.902, 21.91], [0.359, 9.653, 23.864], [7.882, 3.228, 17.715], [1.725, 9.652, 22.39], [8.042, 5.725, 16.579], [3.483, 1.323, 15.266], [6.974, 2.645, 22.408], [6.426, 7.854, 19.404], [5.563, 0.9, 21.92], [4.112, 0.808, 17.2], [1.434, 10.445, 14.153], [9.566, 4.396, 23.5], [9.504, 8.157, 18.706], [8.418, 9.649, 23.93], [7.204, 4.312, 19.318], [9.622, 0.986, 18.618], [8.085, 4.395, 22.121], [1.977, 7.996, 18.084], [6.974, 6.146, 22.408], [3.161, 9.65, 23.924], [8.42, 6.149, 23.93], [1.725, 2.651, 22.387], [1.378, 9.778, 20.174], [0.723, 7.967, 19.538], [4.022, 0.692, 19.221], [1.508, 2.534, 14.351], [6.977, 9.647, 22.404], [7.025, 8.248, 17.574], [8.792, 10.038, 16.062], [5.604, 2.645, 23.88], [5.558, 4.394, 21.922], [1.724, 6.152, 22.39], [2.84, 7.902, 22.106], [4.436, 9.396, 16.745], [8.088, 7.897, 22.116], [9.564, 7.898, 23.5], [8.303, 1.249, 17.159], [9.253, 4.769, 19.184], [5.56, 7.89, 21.921], [8.418, 2.645, 23.933], [9.566, 0.898, 23.499], [5.605, 6.143, 23.88], [3.653, 7.495, 17.213], [0.308, 4.4, 21.908], [5.834, 0.872, 19.814], [6.339, 0.876, 17.887], [7.099, 6.16, 20.233], [0.361, 2.651, 23.865], [6.745, 5.787, 14.934], [0.835, 3.82, 17.919], [4.307, 4.399, 23.502], [5.603, 9.647, 23.871], [0.928, 6.588, 15.167], [9.661, 2.424, 16.099], [2.842, 0.899, 22.104], [5.592, 4.34, 15.698], [4.307, 7.898, 23.502], [1.424, 6.136, 20.212], [7.662, 7.646, 15.008], [0.582, 4.409, 19.788], [2.838, 4.404, 22.106], [0.36, 6.149, 23.866], [9.51, 4.379, 17.018], [0.313, 0.905, 21.908], [4.308, 0.898, 23.5], [2.022, 1.179, 17.501], [6.796, 2.616, 20.272], [8.091, 0.897, 22.113], [8.872, 7.731, 16.764], [3.162, 2.65, 23.916], [3.161, 6.152, 23.921], [7.99, 7.41, 12.233], [3.731, 7.534, 13.912], [10.45, 6.324, 16.962], [10.275, 4.031, 12.381], [10.054, 3.111, 14.132], [4.091, 2.919, 17.29], [9.872, 9.085, 12.599], [1.549, 5.466, 12.033], [6.747, 9.661, 20.262], [2.495, 7.957, 12.319], [6.197, 9.144, 15.43], [2.566, 5.813, 13.902], [10.026, 9.977, 14.373], [7.242, 1.986, 13.858], [1.004, 0.967, 19.202], [2.503, 7.814, 15.478], [5.113, 6.974, 15.482], [3.37, 5.339, 16.942], [2.108, 3.154, 16.377], [6.664, 0.92, 15.349], [10.333, 8.254, 15.357], [8.048, 3.74, 14.333], [9.205, 1.259, 13.654]]}, "structure_after_r2SCAN": {"cell_angstrom": [10.5, 10.5, 29.0], "elements": "O Si Si O O Si Si O O Si O O O O O O Si Si O O O O O Si O O O O O Si O O Si Si Si O O O O O Si O Si O O Si O Si O O O O O O Si Si Si O Si O Si O O O O O Si Si Si O O O O O O O Hf O O Hf Hf O Hf O Hf O O Hf O O O Hf O O Hf O Hf O O Hf O O O O Hf O O O Hf Hf O O O Hf O Hf O Hf O O O Hf O Hf O Hf O O O Hf O O Hf O O Hf O Hf O O O Hf O O O Sn O O Sn O O Sn O O Tm O Sn Sn Sn O O O Tm O O O O", "tags": "01110110100100100000110011110000010110001101001101000110001101001101100012212112121121211212222111121122221221122221211121122112121112212211212211111111111111111111111", "positions_angstrom": [[3.617, 1.126, 7.2], [10.274, 2.927, 10.751], [7.315, 2.102, 10.832], [7.773, 0.852, 9.891], [2.63, 7.328, 5.374], [7.089, 6.296, 11.58], [2.315, 1.31, 11.19], [6.095, 4.151, 5.611], [1.754, 2.672, 20.138], [1.507, 3.139, 5.996], [9.418, 0.23, 5.828], [1.759, 8.14, 9.736], [2.141, 4.634, 5.757], [0.182, 6.115, 5.82], [6.236, 2.958, 9.97], [10.441, 2.784, 5.664], [6.279, 2.517, 5.801], [1.749, 6.162, 6.15], [7.219, 9.412, 6.679], [8.988, 1.961, 7.75], [1.92, 10.23, 11.211], [10.382, 4.343, 9.852], [2.459, 2.173, 5.1], [8.832, 9.543, 6.78], [5.752, 6.768, 10.8], [4.116, 8.832, 10.517], [6.581, 1.722, 12.209], [10.477, 6.797, 13.56], [9.32, 8.074, 6.384], [2.61, 7.685, 8.469], [4.846, 8.746, 6.14], [6.202, 2.205, 7.4], [6.778, 5.261, 6.601], [4.934, 4.403, 16.956], [9.443, 6.507, 6.756], [10.301, 1.558, 9.782], [6.592, 5.572, 12.91], [1.699, 2.822, 7.591], [9.465, 6.393, 8.387], [7.808, 2.2, 5.349], [9.584, 7.666, 12.442], [5.156, 8.663, 13.373], [3.26, 8.761, 5.917], [10.299, 6.749, 11.066], [5.09, 1.649, 5.084], [9.194, 1.832, 6.126], [2.949, 1.658, 9.734], [2.552, 8.786, 10.987], [9.324, 9.931, 8.279], [8.046, 5.537, 10.489], [3.969, 6.852, 8.783], [2.619, 8.9, 7.395], [6.53, 4.688, 8.101], [8.707, 2.872, 11.258], [2.519, 1.273, 14.027], [3.077, 2.262, 8.227], [6.088, 8.315, 7.047], [6.265, 6.781, 6.556], [9.528, 5.733, 9.874], [1.144, 2.393, 11.494], [3.602, 1.123, 5.57], [3.215, 1.422, 12.548], [8.343, 5.433, 6.256], [1.749, 6.509, 7.757], [4.568, 7.658, 18.929], [5.775, 4.939, 18.223], [5.746, 3.326, 8.478], [9.1, 0.895, 8.955], [4.999, 7.697, 9.751], [5.972, 8.356, 8.679], [3.092, 10.142, 5.067], [4.138, 3.494, 8.328], [0.459, 4.751, 15.307], [0.571, 7.915, 21.802], [0.62, 9.667, 23.756], [8.007, 3.263, 17.666], [1.986, 9.665, 22.282], [8.189, 5.776, 16.582], [3.59, 1.389, 15.207], [7.235, 2.658, 22.3], [6.386, 7.856, 19.491], [5.823, 0.913, 21.812], [4.397, 0.839, 17.078], [1.501, 10.524, 14.162], [9.826, 4.409, 23.392], [9.722, 8.46, 18.626], [8.678, 9.662, 23.822], [7.334, 4.35, 19.293], [9.932, 1.095, 18.645], [8.346, 4.408, 22.013], [2.035, 7.792, 17.63], [7.235, 6.159, 22.3], [3.421, 9.663, 23.816], [8.68, 6.162, 23.822], [1.986, 2.664, 22.279], [1.714, 9.712, 19.984], [0.957, 7.971, 19.314], [4.222, 0.639, 19.066], [1.623, 2.627, 14.33], [7.238, 9.66, 22.295], [7.035, 8.17, 17.608], [8.793, 10.163, 16.033], [5.865, 2.658, 23.772], [5.819, 4.408, 21.814], [1.984, 6.165, 22.281], [3.101, 7.915, 21.998], [4.603, 9.398, 16.558], [8.349, 7.91, 22.008], [9.825, 7.911, 23.392], [8.56, 1.307, 17.296], [9.397, 4.708, 19.184], [5.82, 7.904, 21.813], [8.679, 2.658, 23.825], [9.827, 0.912, 23.39], [5.865, 6.157, 23.772], [3.929, 7.511, 17.081], [0.569, 4.414, 21.8], [6.005, 0.883, 19.741], [6.581, 0.885, 17.817], [7.26, 6.203, 20.147], [0.622, 2.664, 23.757], [7.002, 5.775, 14.917], [1.007, 3.88, 17.84], [4.568, 4.412, 23.394], [5.864, 9.661, 23.763], [1.05, 6.766, 15.636], [9.822, 2.485, 16.085], [3.103, 0.913, 21.996], [5.827, 4.312, 15.613], [4.568, 7.911, 23.394], [1.606, 6.16, 20.066], [7.862, 7.685, 14.927], [0.771, 4.423, 19.732], [3.099, 4.417, 21.998], [0.621, 6.162, 23.758], [9.64, 4.395, 17.053], [0.574, 0.918, 21.8], [4.569, 0.911, 23.392], [2.26, 1.213, 17.427], [7.001, 2.615, 20.163], [8.352, 0.911, 22.005], [8.87, 7.8, 16.887], [3.422, 2.664, 23.808], [3.422, 6.165, 23.813], [8.031, 7.548, 12.055], [3.989, 7.202, 13.766], [10.472, 6.371, 17.238], [10.518, 4.267, 12.404], [10.207, 3.206, 14.15], [4.337, 2.926, 17.237], [9.88, 9.201, 12.714], [1.287, 5.823, 12.391], [6.924, 9.676, 20.152], [2.4, 7.631, 12.15], [6.292, 9.133, 15.186], [2.818, 5.544, 13.61], [10.116, 10.096, 14.493], [7.336, 2.082, 13.965], [1.347, 0.987, 19.18], [2.769, 7.71, 15.217], [5.313, 6.927, 15.417], [3.553, 5.31, 16.758], [2.323, 3.184, 16.368], [6.476, 0.864, 15.163], [10.482, 8.398, 15.586], [8.22, 3.848, 14.287], [9.297, 1.371, 13.69]]}, "notes_on_the_results": {"known_limit": "Where our DFT code holds a lanthanide's 4f shell in the core, it uses pslibrary's PAW files with an added f projector. That projector was set by agreement with VASP, so a repeat in VASP isn't wholly independent. "}, "run_times": ["melt and quench of 2 cells with the learned potential PET-MAD, 64 runs (167 atoms): 2,134 to 5,450 s each on 4 vCPUs (AMD EPYC, Intel Xeon).", "r²SCAN relaxation in our DFT code, 127 runs (167 atoms): 148 to 1,973 s each on 16 vCPUs (AMD EPYC, Intel Xeon).", "HSE06 single point in our DFT code, 4 runs (167 atoms): 492 to 807 s each on 16 vCPUs (AMD EPYC)."]}